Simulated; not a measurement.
{"formula": "Fr2BaAm2O7", "space_group": "I4/mmm", "property": "effective masses", "method": {"name": "r²SCAN without spin–orbit coupling or phonons, as the bare bands' conductivity masses, averaged over each edge's carriers at 300 K", "program": "The DFT code and BoltzTraP2 26.3.1"}, "notes": ["A carrier's mass is the harmonic mean over directions.", "The distance to the next band is the least at one k-point, among the states within 0.1 eV of the edge.", "The masses are averaged over magnetic domains.", "The moments are held in their order, which a real crystal may have lost at 300 K. Another order, even of nearly the same energy, can halve or double a heavy mass.", "Values are capped at 50 mₑ. A heavier mass is only rough, and the interpolation's noise can make it far too light.", "In reality an actinide's 5f bands are much changed by spin–orbit coupling and by correlation, which are left out, so the figures for any edge that is made of them are only a rough guide.", "The remaining notes are on the crystal's structure and ground state.", "Nearly all the compounds of Am and Fr from which the hull is built are copies of like elements' compounds, so a missing competing phase is likelier than usual.", "A partly filled 5f shell has several states in r²SCAN, and a calculation can end in one that is up to 0.1 eV per atom above the lowest, with another gap and another ranking of the magnetic orders. In our tests against measurement, r²SCAN bound trivalent americium too weakly, by about 0.8 eV for each Am atom, and tetravalent by 0.4. So it can make americium divalent where it really isn't.", "The ground state's moments on americium are the spins alone, without the orbital moments that spin–orbit coupling brings. In trivalent americium, the usual kind, the orbital moment cancels the spin, so americium may really have no moment.", "r²SCAN puts the filled 5f levels of americium too high and the empty ones too low, so the real gap may be much wider than r²SCAN's, as it was by 1.5 to 2 eV in our tests of three dioxides.", "With spin–orbit coupling a gap in r²SCAN is usually too narrow, so it needn't be nearer the real one than the gap without.", "r²SCAN can choose the wrong magnetic order, or give one to a crystal that really has none."], "caution": "Some of these results are doubtful; see the notes after them.", "structure": {"cell": {"a": 4.365, "c": 24.132}, "sites": [["Fr", "4e", 0, 0, 0.1906], ["Ba", "2a", 0, 0, 0], ["Am", "4e", 0, 0, 0.4116], ["O", "2b", 0, 0, 0.5], ["O", "4e", 0, 0, 0.3303], ["O", "8g", 0, 0.5, 0.0817]], "relaxed_in": "r²SCAN", "starting_structure": "a guess, made by putting other elements into another crystal's structure, with its cell estimated from like compounds, by learned potentials and a fit to DFT's volumes"}, "values": {"electron_mass_mₑ": 4.1, "electron_masses_by_direction_mₑ": {"in the ab plane": 2.7, "along c": "over 50"}, "electron_density_of_states_mass_mₑ": 20, "effective_density_of_conduction_states_at_300_K_per_cm3": 2.3e+21, "distance_to_the_next_conduction_band_of_its_spin_eV": 0.0, "hole_mass_mₑ": 4.6, "hole_masses_by_direction_mₑ": {"in the ab plane": 3.1, "along c": "over 50"}, "hole_density_of_states_mass_mₑ": 9.6, "effective_density_of_valence_states_at_300_K_per_cm3": 7.4e+20, "distance_to_the_next_valence_band_of_its_spin_eV": 0.0}, "ground_state": {"method": "r²SCAN", "program": "dft", "energy_above_hull_meV_per_atom": 0, "magnetic_order": "antiferromagnetic"}, "notes_on_the_results": {"notes": ["Electrons: 2.73 mₑ in the ab plane and 1200 along c, with a harmonic mean of 4.09. Their density-of-states mass, with all bands and valleys, is 20.3 mₑ. Two bands of one spin meet at the edge, to within 5 meV.", "Holes: 3.11 mₑ in the ab plane and 110 along c, with a harmonic mean of 4.60. Their density-of-states mass, with all bands and valleys, is 9.56 mₑ. At the edge's own wavevector, the next band of its spin lies 0.05 eV lower. Among the states within 0.1 eV of the edge, that vertical distance falls to zero.", "The gap of these bands, 1.16 eV, is well under HSE06's, 2.76, so their edges may be other states than the real ones, or have other shapes.", "The magnetic cell is twice as large as the crystal's primitive cell. That folds the bands, so the next band can be the same one, brought from another wavevector."], "on_the_method": {"known_error": "We have no test on magnets or on bands as narrow as its electrons' and holes', whose masses depend strongly on the functional, and whose real carriers often hop as small polarons."}}, "run_times": {"this_property": ["r²SCAN single point with band energies, 6 runs (24 atoms, 100 k-points, spin-polarised): from 48 s (bands at 2 k-points) to 12 min (bands at 320 k-points) on 16 vCPUs, summing to 28 min.", "BoltzTraP2, band interpolation and Boltzmann transport (24 atoms, 24 bands, 462 irreducible k-points): 8 s on 4 vCPUs (Intel Xeon).", "Together these used 7.6 vCPU-hours."]}}